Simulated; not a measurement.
{"series": "N2O* → N2* + O* on Ru(0001)", "what_changes": "the layer that covers the face", "about": "These values are gathered from the members' own records, and the series may have further members that aren't given here. A pair of members is compared in the methods that have both. The methods disagree on it if two put it in opposite orders, each by more than any stated margin, and it's otherwise too close to tell if one is within that margin. Signs are counted likewise. A percentage is null where the mean size is within the margin. Agreement between methods doesn't show that they're right.", "quantities": [{"quantity": "the top above the free molecule, in eV", "methods_and_checks": ["Plane-wave PAW DFT. rev-vdW-DF2 made the structures and vibrations, from starts that learned potentials proposed, and r²SCAN+rVV10, optB88-vdW and RPBE are single points on those structures. optB88-vdW is close kin to rev-vdW-DF2, so their agreement shows little. RPBE has no dispersion, so it binds large fragments too weakly, to the slab and to each other. A star marks what is adsorbed. Energies are electronic, with no zero-point energy unless they say so. PET-MAD ran with D3 dispersion. A covered cell keeps its whole layer, and no barrier to getting through that is counted. Against 15 barriers of small molecules on Ru, Rh, Ir and NiAl, derived from measurements (three are those of functionals that match molecular beams, one of them RPBE), the mean absolute error was 0.41 eV (46% of the mean size) in rev-vdW-DF2, 0.50 (55%) in r²SCAN+rVV10, 0.35 (39%) in optB88-vdW and 0.16 (18%) in RPBE. On average rev-vdW-DF2 put the 7 from the gas 0.56 eV (77%) too low, the 5 splittings on the surface 0.29 eV (31%) too low and the 3 recombinations 0.28 eV (22%) too high. In rev-vdW-DF2, 29 differences between them of over 0.2 eV (0.87 on average) were 58% off, and 86% had the right sign. So rev-vdW-DF2 missed our pass mark (0.2 eV and 25%, with differences under 50% off and 85% right in sign). RPBE met it. Trends between faces are barely tested. No measured case had a halogen, a precursor or a large ligand, or was on Mo or a silicide. That check is of clean faces. Among spectators only two values were checked, water's binding among O on Ru and CO's barrier to burning among O on Rh (with 0.44 of a layer, against the measured 0.5), and the mean absolute error was 0.18 eV (20% of the mean size) in rev-vdW-DF2, 0.33 (37%) in r²SCAN+rVV10, 0.18 (21%) in optB88-vdW and 0.27 (30%) in RPBE. These are too few for a pass."], "members": [{"member": "none", "rev-vdW-DF2": -1.21, "r²SCAN+rVV10": -1.44, "optB88-vdW": -1.17, "RPBE": -0.12}, {"member": "cymene*, 1 in the cell, or 0.6 a nm² (cymene is p-cymene, C10H14)", "note": "Its own record lists doubts.", "rev-vdW-DF2": -1.2, "r²SCAN+rVV10": -1.4, "optB88-vdW": -1.22, "RPBE": -0.14}, {"member": "PhEt*, 2 in the cell, or 1.3 a nm² (PhEt is ethylbenzene, C8H10)", "r²SCAN+rVV10": -1.48, "optB88-vdW": -1.33, "RPBE": -0.01}, {"member": "cod*, 2 in the cell, or 1.3 a nm² (cod is 1,5-cyclooctadiene, C8H12)", "rev-vdW-DF2": -1.31, "r²SCAN+rVV10": -1.48, "optB88-vdW": -1.34, "RPBE": -0.13}, {"member": "dmbd*, 2 in the cell, or 1.3 a nm² (dmbd is 2,3-dimethylbutadiene, C6H10)", "rev-vdW-DF2": -1.21, "r²SCAN+rVV10": -1.35, "optB88-vdW": -1.23, "RPBE": -0.08}, {"member": "dmpd*, 2 in the cell, or 1.3 a nm² (dmpd is 2,4-dimethylpentadienyl, C7H11)", "rev-vdW-DF2": -1.36, "r²SCAN+rVV10": -1.47, "optB88-vdW": -1.43, "RPBE": -0.27}, {"member": "hfac*, 2 in the cell, or 1.3 a nm² (hfac is hexafluoroacetylacetonate, C5HO2F6)", "note": "Its own record lists doubts.", "rev-vdW-DF2": -1.09, "r²SCAN+rVV10": -1.29, "optB88-vdW": -1.1, "RPBE": 0.1}, {"member": "(Cp)*, 3 in the cell, or 1.9 a nm² (Cp is cyclopentadienyl, C5H5)", "rev-vdW-DF2": -1.37, "r²SCAN+rVV10": -1.55, "optB88-vdW": -1.38, "RPBE": -0.18}, {"member": "(EtCp)*, 3 in the cell, or 1.9 a nm² (EtCp is ethylcyclopentadienyl, C7H9)", "note": "The saddle's mode hardly changes the reacting N–O distance, so it's mainly another motion, such as a turn, a slide or an approach to the slab. Its own record lists doubts.", "rev-vdW-DF2": -1.0, "r²SCAN+rVV10": -1.21, "optB88-vdW": -1.07, "RPBE": 0.55}, {"member": "(MeCp)*, 3 in the cell, or 1.9 a nm² (MeCp is methylcyclopentadienyl, C6H7)", "rev-vdW-DF2": -1.23, "r²SCAN+rVV10": -1.39, "optB88-vdW": -1.28, "RPBE": -0.09}, {"member": "chd*, 3 in the cell, or 1.9 a nm² (chd is 1,3-cyclohexadiene, C6H8)", "rev-vdW-DF2": -1.39, "r²SCAN+rVV10": -1.5, "optB88-vdW": -1.42, "RPBE": -0.19}, {"member": "CH2CHCHCH2*, 2 in the cell, or 2.0 a nm²", "rev-vdW-DF2": -1.31, "r²SCAN+rVV10": -1.46, "optB88-vdW": -1.38, "RPBE": -0.19}, {"member": "acac*, 4 in the cell, or 2.5 a nm² (acac is acetylacetonate, C5H7O2)", "rev-vdW-DF2": -1.24, "r²SCAN+rVV10": -1.49, "optB88-vdW": -1.33, "RPBE": -0.02}, {"member": "CH2CHCH2*, 3 in the cell, or 2.9 a nm²", "r²SCAN+rVV10": -1.61, "RPBE": -0.09}, {"member": "PF3*, 3 in the cell, or 2.9 a nm²", "note": "Its own record lists doubts.", "rev-vdW-DF2": -1.08, "optB88-vdW": -1.06, "RPBE": 0.11}, {"member": "tmm*, 3 in the cell, or 2.9 a nm² (tmm is trimethylenemethane, C4H6)", "note": "The saddle's mode hardly changes the reacting N–O distance, so it's mainly another motion, such as a turn, a slide or an approach to the slab. Its own record lists doubts.", "rev-vdW-DF2": -0.81, "r²SCAN+rVV10": -1.03, "optB88-vdW": -0.83, "RPBE": 0.61}, {"member": "Me-amd*, 5 in the cell, or 3.1 a nm² (Me-amd is N,N'-dimethylacetamidinate, C4H9N2)", "note": "The saddle's mode hardly changes the reacting N–O distance, so it's mainly another motion, such as a turn, a slide or an approach to the slab. Its own record lists doubts.", "rev-vdW-DF2": -1.01, "r²SCAN+rVV10": -1.24, "optB88-vdW": -1.08, "RPBE": 0.44}, {"member": "C2H5*, 5 in the cell, or 4.9 a nm²", "note": "On the lowest proposed path DFT found no saddle, and its start relaxed straight to the products. Its own record lists doubts. ", "r²SCAN+rVV10": -1.59, "optB88-vdW": -1.46, "RPBE": -0.17}, {"member": "CH3*, 6 in the cell, or 5.9 a nm²", "note": "On the lowest proposed path DFT found no saddle, and its start relaxed straight to the products. Its own record lists doubts.", "r²SCAN+rVV10": -1.37, "optB88-vdW": -1.49, "RPBE": -0.35}, {"member": "Cl*, 6 in the cell, or 5.9 a nm²", "note": "The saddle's mode hardly changes the reacting N–O distance, so it's mainly another motion, such as a turn, a slide or an approach to the slab. Its own record lists doubts.", "rev-vdW-DF2": 0.05, "r²SCAN+rVV10": 0.05, "optB88-vdW": -0.05, "RPBE": 0.9}, {"member": "CO*, 8 in the cell, or 7.9 a nm²", "note": "Its own record lists doubts.", "rev-vdW-DF2": -0.68, "r²SCAN+rVV10": -0.7, "optB88-vdW": -0.48, "RPBE": 1.22}, {"member": "CO*, 10 in the cell, or 9.8 a nm²", "note": "Its own record lists doubts.", "rev-vdW-DF2": -0.33, "r²SCAN+rVV10": -0.39, "optB88-vdW": -0.38, "RPBE": 1.1}, {"member": "O*, 10 in the cell, or 9.8 a nm²", "note": "Its own record lists doubts.", "rev-vdW-DF2": -0.3, "r²SCAN+rVV10": -0.39, "optB88-vdW": -0.35, "RPBE": 0.65}]}]}